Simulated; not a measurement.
{"formula": "ScOCl", "space_group": "Pmmn", "property": "relaxed structure and formation energy", "method": {"name": "r²SCAN+rVV10", "program": "dft", "known_error": "On layered crystals in our tests, it missed measured formation enthalpies by 0.08 eV per atom and volumes by 1.9% on average. Its competing phases and elements may have used any of our builds. Put on one zero, their energies agreed within 0.13 meV per atom in nine of ten, but about one magnetic run in fifty ended in another state."}, "notes": ["A learned potential took the relaxation's first steps, and DFT finished it. No distortion of lower symmetry was looked for, except any that an order of spins or orbitals brings, so the crystal may be unstable against one.", "The hull is built from a list of measured and predicted phases of these elements, in the same method. Most of those were relaxed by a learned potential and then loosely by DFT, which in a few left the potential's cell as it was.", "In our tests the cohesive energies of 22 transition metals missed by 0.4 eV per atom on average, and a compound carries its elements' errors in proportion.", "The formation energy is relative to hcp Sc (ferromagnetic in r²SCAN+rVV10, unlike the real metal; the moments lower that metal by about 40 meV per Sc atom), O₂ molecules and Cl₂ molecules.", "The gap in r²SCAN+rVV10 is typically 20 to 30% too narrow, by our tests."], "values": {"formation_energy_eV_per_atom": -3.326, "energy_above_hull_meV_per_atom": 18, "cohesive_energy_eV_per_atom": 6.12, "band_gap_eV": 4.78, "gap_is_direct": true, "least_direct_gap_eV": 4.78, "density_g_per_cm3": 2.9, "volume_Å3_per_atom": 18.4, "magnetic_order": "none", "dimensions_of_bonding": 2, "is_polar": false, "nearest_neighbours_Å": {"Sc–O": 2.07, "Sc–Cl": 2.5}, "neighbours": {"Sc": "4 O (2 at 2.07 and 2 at 2.14 Å) and 2 Cl at 2.50 Å", "O": "4 Sc (2 at 2.07 and 2 at 2.14 Å)", "Cl": "2 Sc at 2.50 Å (88° apart)"}, "shortest_distances_of_other_pairs_Å": {"Sc–Sc": 3.23}, "lowest_mixture_of_other_formulas": [{"formula": "Sc2O3", "space_group": "Ia-3", "share_of_atoms": 0.556, "formation_energy_eV_per_atom": -3.914, "structure_is_from": "the Materials Project"}, {"formula": "ScCl3", "space_group": "R-3", "share_of_atoms": 0.444, "formation_energy_eV_per_atom": -2.51, "structure_is_from": "the Materials Project"}], "energy_above_that_mixture_meV_per_atom": -37}, "measured": ["Measured: formation enthalpy -957.3 kJ/mol, or -3.307 eV/atom (298 K).", "Measured: formation enthalpy -957.3 kJ/mol (298 K)."], "structure": {"origin_choice": 2, "cell": {"a": 3.46, "b": 3.941, "c": 8.097}, "sites": [["Sc", "2a", 0.25, 0.25, 0.1162], ["O", "2b", 0.25, 0.75, 0.0384], ["Cl", "2b", 0.25, 0.75, 0.6606]], "relaxed_in": "r²SCAN+rVV10", "before_relaxation": {"source": "a calculated one from the Materials Cloud three-dimensional crystals database, as copied in the data set Massive Atomic Diversity", "space_group": "Pmmn", "origin_choice": 2, "cell": {"a": 3.44, "b": 3.941, "c": 8.508}, "sites": [["Sc", "2a", 0.25, 0.25, 0.1099], ["O", "2b", 0.25, 0.75, 0.0362], ["Cl", "2b", 0.25, 0.75, 0.6779]]}}, "notes_on_the_results": {"notes": ["Through its 4 O and 2 Cl, Sc shares edges with 6 Sc, and corners with 2 Sc (Sc–O–Sc 145°).", "The strongest bonds, judged by their lengths, form layers, and the shortest contact between those is Cl–Cl at 3.69 Å.", "The crystal lies 18 meV per atom above another structure of this formula, one built by analogy with a form of YOCl, in space group R-3m. That structure has a formation energy of −3.345 eV per atom and 16.2 Å³ per atom, and is listed with 6 atoms in its primitive cell. On its own mesh of k-points, that structure's gap is 4.0 eV in r²SCAN+rVV10.", "No moments survive from a start with parallel spins.", "The band gap is direct, at Γ."]}, "run_times": {"relaxation_and_ground_state": ["r²SCAN+rVV10 single point (6 atoms, 80 k-points, spin-polarised): 8 s on 4 vCPUs (AMD EPYC).", "r²SCAN+rVV10 relaxation (6 atoms, 80 k-points, 8 steps): 10 s on 4 vCPUs (AMD EPYC).", "r²SCAN+rVV10 relaxation (6 atoms, 336 k-points, 2 steps): 5 s on 16 vCPUs (AMD EPYC).", "r²SCAN+rVV10 single point with band energies, 2 runs (6 atoms, 80 k-points): 4 s (bands at 4 k-points) and 9 s (bands at 127 k-points) on 4 vCPUs (AMD EPYC).", "Together these used 3.4 vCPU-minutes."]}}